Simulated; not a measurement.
{"formula": "Y2Ni3RhSi4", "space_group": "P-4m2", "property": "orbital make-up of the electronic states", "method": {"name": "r²SCAN, with Löwdin's projections of the states", "program": "our DFT code", "known_error": "In our tests on 61 crystals, our DFT code and VASP agreed within 0.05 eV on a centre and 1 point on a share nine times in ten, but another choice of orbitals often changes a share by 10 to 60% of itself, and typically moves a centre by 0.1 eV, or by 0.3 for an early metal's d and 0.7 for a metal's p."}, "notes": ["Our DFT code projects the states on free atoms' orbitals, made orthogonal by Löwdin's method, and our own script averages over energy, so counts and shares are approximate.", "A shell's centre is the mean energy of the middle 80% of its filled states, over all its element's atoms, and its marks are the means around their 10% and 90% points. Its count includes its share of the bonds, so a formally empty shell has one too.", "Energies are from the Fermi level, and states are counted down to −12 eV, or −17 for Y 4d and Si 3p. A shell may have gaps between its marks, so its centre is a mean and needn't be a level. Weight in a distant band can pull a mark far out, and the centre too.", "Densities of states are of both spins, and are converged to about 5%, except beside narrow peaks and in dips. Those at the Fermi level are averaged over about 0.1 eV, so beside a steep edge they take in its tail.", "The rest of the states lies in shells that aren't named, such as most elements' outer s, or in no orbital, as between the atoms. Most metals' empty p shells aren't projected on, so their neighbours' counts and shares take in part of that weight.", "The d shell of Y is wide enough to take in part of the neighbours' states, so its weight in the filled states and at the Fermi level can be too high."], "structure": {"cell": {"a": 3.93, "c": 9.698}, "sites": [["Y", "2g", 0, 0.5, 0.2584], ["Ni", "1a", 0, 0, 0], ["Ni", "2g", 0, 0.5, 0.6241], ["Rh", "1b", 0.5, 0.5, 0], ["Si", "1c", 0.5, 0.5, 0.5], ["Si", "1d", 0, 0, 0.5], ["Si", "2g", 0, 0.5, 0.8621]], "relaxed_in": "r²SCAN", "starting_structure": "a calculated one from the Alexandria database"}, "values": {"filled_shells": {"Y 4d": {"electrons_per_atom": 2.3, "centre_eV": -2.98, "lower_mark_eV": -8.1, "upper_mark_eV": -0.4}, "Ni 3d": {"electrons_per_atom": 8.9, "centre_eV": -2.57, "lower_mark_eV": -4.2, "upper_mark_eV": -1.3}, "Rh 4d": {"electrons_per_atom": 8.4, "centre_eV": -3.45, "lower_mark_eV": -5.5, "upper_mark_eV": -1.5}, "Si 3p": {"electrons_per_atom": 3.0, "centre_eV": -3.8, "lower_mark_eV": -6.9, "upper_mark_eV": -0.9}}, "states_at_the_fermi_level_per_eV_per_atom": 0.45, "mean_states_per_eV_per_atom_in_ranges_from_the_fermi_level": {"−1.5 to 0 eV": 0.54, "−0.3 to 0 eV": 0.41, "0 to 0.3 eV": 0.49, "0 to 1.5 eV": 0.39}, "shares_at_the_fermi_level_percent": {"Ni 3d": 27, "Y 4d": 26, "Si 3p": 26, "Rh 4d": 13, "the rest": 9}, "states_at_the_fermi_level_per_eV_per_atom_of_its_element": {"Y 4d": 0.59, "Ni 3d": 0.4, "Rh 4d": 0.58, "Si 3p": 0.29}}, "ground_state": {"method": "r²SCAN", "program": "our DFT code", "energy_above_hull_meV_per_atom": 9, "magnetic_order": "none"}, "notes_on_the_results": {"notes": ["Within 1.5 eV of the Fermi level the density of states, per eV and atom and averaged over about 0.1 eV, is highest (0.76) at −1.05 eV. Within 1.5 eV of the Fermi level it is lowest (0.32) at +0.65 eV."]}, "run_times": {"this_property": ["Our DFT code, r²SCAN single point with density of states (10 atoms, 324 k-points, 2,023-point k-mesh for the density of states): 22 s on 16 vCPUs (AMD EPYC)."]}}